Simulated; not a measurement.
{"formula": "RbK2Zn2F7", "space_group": "I4/mmm", "property": "electric field gradients and quadrupole couplings", "method": {"name": "r²SCAN", "program": "dft", "known_error": "In our tests on 74 crystals, 83 quadrupole couplings of various elements lay typically 10% from the measured ones, and within 25% four times in five, though small ones can be far off."}, "notes": ["The gradients are for atoms at rest. Vzz is the tensor's principal value of largest size. A coupling is the size of eQVzz/h, for the isotope's tabulated quadrupole moment Q (Stone, IAEA, INDC(NDS)-0833, 2021). A site's number counts its element's sites in the structure's order.", "The remaining notes are on the crystal's structure and ground state.", "The gap of a halide in r²SCAN is typically 25 to 35% too narrow, by our tests."], "structure": {"cell": {"a": 4.079, "c": 21.226}, "sites": [["Rb", "2a", 0, 0, 0], ["K", "4e", 0, 0, 0.1851], ["Zn", "4e", 0, 0, 0.4023], ["F", "2b", 0, 0, 0.5], ["F", "4e", 0, 0, 0.308], ["F", "8g", 0, 0.5, 0.0975]], "relaxed_in": "r²SCAN", "starting_structure": "a calculated one, made by putting other elements into a structure from the Materials Project or the Crystallography Open Database and relaxing it with the learned potential PET-OMat"}, "values": {"sites": {"Rb": {"Vzz_1e21_V_per_m2": 0.65, "asymmetry": 0.0, "isotope": "87Rb", "quadrupole_coupling_size_MHz": 2.1, "highest_NQR_line_MHz": 1.05}, "K": {"Vzz_1e21_V_per_m2": -1.03, "asymmetry": 0.0, "isotope": "39K", "quadrupole_coupling_size_MHz": 1.5, "highest_NQR_line_MHz": 0.752}, "Zn": {"Vzz_1e21_V_per_m2": -1.11, "asymmetry": 0.0, "Vzz_axis": "along c (towards a neighbouring F)", "isotope": "67Zn", "quadrupole_coupling_size_MHz": 3.27, "highest_NQR_line_MHz": 0.981}, "F1": {"Vzz_1e21_V_per_m2": 9.83, "asymmetry": 0.0}, "F2": {"Vzz_1e21_V_per_m2": 5.15, "asymmetry": 0.0}, "F3": {"Vzz_1e21_V_per_m2": 9.37, "asymmetry": 0.04}}}, "ground_state": {"method": "r²SCAN", "program": "dft", "energy_above_hull_meV_per_atom": 3, "magnetic_order": "none"}, "run_times": {"this_property": ["r²SCAN single point with electric field gradients (12 atoms, 243 k-points): 17 s on 4 vCPUs (Intel Xeon)."]}}